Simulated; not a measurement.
{"formula": "Rb2NaAgSe2", "space_group": "Ibam", "property": "refractive index and optical absorption", "method": {"name": "r²SCAN+rVV10 by independent particles, moved to HSE06's gap, without excitons, local fields, phonons or spin–orbit coupling", "program": "dft", "known_error": "In our tests on 54 crystals with direct gaps over 1.2 eV, it missed the refractive index measured below the gap by 3% on average, while Abbe numbers were about a quarter too high, and absorption near the edge was often only half the measured."}, "notes": ["The onsets share the error of HSE06's gap. In our tests on 80 compounds of Cu or Ag, HSE06 missed the measured gap by 0.35 eV on average, and was usually too narrow.", "The remaining notes are on the crystal's structure and ground state.", "r²SCAN+rVV10 puts Cu's and Ag's filled d levels too high, so such a compound's gap is typically 0.6 to 1.1 eV too narrow, and can close."], "caution": "Some of these results are doubtful; see the notes after them.", "structure": {"cell": {"a": 6.673, "b": 15.523, "c": 6.655}, "sites": [["Rb", "8j", 0.2441, 0.3284, 0], ["Na", "4a", 0, 0, 0.25], ["Ag", "4b", 0.5, 0, 0.25], ["Se", "8j", 0.2412, 0.6025, 0]], "relaxed_in": "r²SCAN+rVV10", "starting_structure": "a calculated one from the Alexandria database"}, "values": {"refractive_index_at_long_wavelengths": 2.13, "electronic_permittivity": 4.54, "refractive_index_at_589_nm": 2.32, "refractive_index_at_589_nm_by_polarisation": {"along a": 2.31, "along b": 2.3, "along c": 2.35}, "birefringence_at_long_wavelengths": 0.016, "birefringence_at_589_nm": 0.057, "abbe_number": null, "onset_of_direct_absorption_at_1_per_μm_eV": 2.25, "onset_above_band_gap_eV": 0.11, "onset_of_direct_absorption_at_10_per_μm_eV": 3.47, "direct_absorption_at_589_nm_per_μm": 0, "efficiency_of_an_ideal_solar_cell_0.5_μm_thick_by_direct_absorption_percent": 16.4}, "ground_state": {"method": "r²SCAN+rVV10", "program": "dft", "energy_above_hull_meV_per_atom": 13, "magnetic_order": "none"}, "notes_on_the_results": {"notes": ["Every transition is moved up by 0.50 eV, which makes the least direct gap 2.18 eV, as in HSE06. The band gap in HSE06 is 2.14 eV, and without phonons nothing is absorbed between the two.", "The transition across r²SCAN+rVV10's least direct gap, at Γ, is allowed: its Kane energy 2|p|²/m is 1.64 eV, as a mean over polarisations (0.00 along a, 0.00 along b and 4.9 along c). Another strong transition lies only 0.07 eV higher, and isn't counted.", "Some polarisation reaches 1 per μm at 2.20 eV, and at 2.48 eV all of them do, a spread of 0.29 eV. By axis, it is first reached at 2.26 eV along a, 2.48 eV along b and 2.20 eV along c.", "Up to 9 eV, the mean ε₂, smoothed by 0.1 eV, has peaks of 4.4 at 4.2 eV, 4.8 at 4.8 eV and 6.7 at 6.2 eV.", "The mean index rises by 0.1598 from 656 to 486 nm, for an Abbe number of 8.3, which doesn't count, since the crystal absorbs at or near those wavelengths.", "Sunlight (AM1.5G) offers 11.7 mA/cm² above the band gap of 2.14 eV, of which a film 500 nm thick on a mirror, with no reflection at its front, absorbs 9.7. With only the radiative loss of a perfect absorber with that gap, a film's efficiency would be 16.4%.", "Spin–orbit coupling, which is left out, narrows the band gap by 0.06 eV, and may move the onsets by as much."]}, "run_times": {"this_property": ["HSE06 single point with band energies (12 atoms, 32 k-points, bands at 3 k-points): 30 s on 16 vCPUs (Intel Xeon).", "r²SCAN+rVV10 single point with independent-particle optics (12 atoms, 72 k-points, 36-point k-mesh for the optics, 140 bands, k·p interpolation between the k-points): 70 s on 4 vCPUs (Intel Xeon).", "r²SCAN+rVV10 single point with independent-particle optics (12 atoms, 72 k-points, 1 k-point for the optics, 23 empty bands): 59 s on 4 vCPUs (Intel Xeon).", "Together these used 17 vCPU-minutes."]}}